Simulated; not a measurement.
{"material": "amorphous Hf₀.₉Zr₀.₁O₂ on GaN", "family": "amorphous insulators on GaN and silicon carbide", "design": {"channel": "GaN", "host": "Hf", "guest": "Zr", "share": 0.1, "nitrogen": 0}, "what": "one periodic stack of amorphous Hf₀.₉Zr₀.₁O₂ and GaN(0001), with two interfaces", "formula": "Ga120Hf32Zr3H18N120O79", "method": "Quenched from the melt with the learned potential PET-MAD, and partly relaxed in r²SCAN with the channel's inner planes held. The barriers use this stack's line-up, HSE06 edges for the channel, and dielectric-dependent PBE0 edges for the vibrating glass. The channel is two mirrored halves, whose backs are capped with hydrogen and face each other across a gap.", "check_against_measurements": {"summary": "Barriers for holes were compared with 18 photoemission values from three groups, mostly of simple oxides on GaN. A change of insulator within one group's values was 0.63 eV off, against 1.03 eV for predicting no change, but among the metal oxides alone it was hardly better than predicting no change. Barriers for electrons failed the same check (1.6 eV off, no better than no change), and oxynitrides, the interface's own dipole and the other properties are unchecked.", "properties": {"barrier for holes": {"bar": "missed, with an error in a change of 0.63 eV, where 0.5 was allowed and predicting no change gives 1.03", "least_change_taken_as_resolved": "0.65 eV"}}, "failed": {"barrier for electrons": "an error in a change of 1.63 eV, against a bar of 0.50 and 1.60 for predicting no change"}}, "known_limit": "Against 12 measured cases on GaN and SiC, ten of this method's conduction edges were within about 0.8 eV, as often high as low. MgO's was about 3 eV too low, and that of an oxide of Al and Ti 1.5 eV too high. So a change in the barrier for electrons between insulators was no better than predicting none.", "caveats": ["By our own rule, a cell is partly crystallised if its cations' strongest Bragg peak is over half a perfect crystal's. Glassy ones have 0.15 to 0.4 of it, and some lie between.", "The hybrid's gaps of these glasses can miss those of real films by about 2 eV either way. Silica's is 9.9 eV against a measured 8.9 (Afanas'ev and Stesmans, 2000), and MgO's barriers on GaN are 2.3 eV for holes and 0.1 for electrons, against a measured 1.2 and 2.8 (Supardan and colleagues, 2019)."], "against_photoemission": "This very pair wasn't compared. In the check's HfO₂ on GaN, the barrier for holes is 0.31 eV above the median of 2 series of measurements (whose values span 1.3 eV). This design may miss by another amount.", "quench_ps": 13.8, "partly_crystallised": false, "strongest_bragg_peak_of_the_cations": 0.349, "barriers_ev": {"electrons": 1.791, "holes": 1.18}, "r2scan_gap_at_one_k_point_ev": 2.395, "largest_force_left_ev_angstrom": 0.061, "structure_from_learned_potential": {"lattice_angstrom": [[9.567, 5.524, 0.0], [-9.567, 5.524, 0.0], [0.0, 0.0, 44.059]], "sites_fractional": [["Ga", 0.0029, 0.5003, 0.6375], ["Ga", 0.1661, 0.8325, 0.6355], ["Ga", 0.0009, 0.0013, 0.6347], ["Ga", 0.1675, 0.3344, 0.6366], ["Ga", 0.3338, 0.6668, 0.6384], ["Ga", 0.3344, 0.1665, 0.6372], ["Ga", 0.4971, 0.4923, 0.6399], ["Ga", 0.6664, 0.8335, 0.6346], ["Ga", 0.5012, 0.997, 0.6366], ["Ga", 0.667, 0.3296, 0.6346], ["Ga", 0.8329, 0.668, 0.6354], ["Ga", 0.8369, 0.166, 0.638], ["N", 0.1676, 0.6659, 0.6227], ["N", 0.3347, 0.9995, 0.6226], ["N", 0.1691, 0.1681, 0.6221], ["N", 0.3356, 0.5018, 0.6235], ["N", 0.4973, 0.8301, 0.6217], ["N", 0.5003, 0.3299, 0.6221], ["N", 0.6618, 0.6621, 0.6229], ["N", 0.835, 0.0014, 0.6215], ["N", 0.6695, 0.1636, 0.6221], ["N", 0.8354, 0.4991, 0.6223], ["N", 0.0005, 0.8341, 0.6213], ["N", 0.9986, 0.3334, 0.6223], ["Ga", 0.167, 0.666, 0.5781], ["Ga", 0.334, 0.0005, 0.5781], ["Ga", 0.1675, 0.1673, 0.5778], ["Ga", 0.3343, 0.5008, 0.5788], ["Ga", 0.499, 0.8326, 0.5778], ["Ga", 0.4997, 0.3332, 0.5779], ["Ga", 0.6651, 0.6651, 0.5783], ["Ga", 0.8336, 0.0009, 0.5775], ["Ga", 0.6674, 0.1659, 0.5779], ["Ga", 0.8342, 0.4998, 0.5779], ["Ga", 0.0, 0.8334, 0.5773], ["Ga", 0.9994, 0.3332, 0.5781], ["N", 0.0, 0.5, 0.5633], ["N", 0.1667, 0.8333, 0.5633], ["N", 0.0, 0.0, 0.5633], ["N", 0.1667, 0.3333, 0.5633], ["N", 0.3333, 0.6667, 0.5633], ["N", 0.3333, 0.1667, 0.5633], ["N", 0.5, 0.5, 0.5633], ["N", 0.6667, 0.8333, 0.5633], ["N", 0.5, 0.0, 0.5633], ["N", 0.6667, 0.3333, 0.5633], ["N", 0.8333, 0.6667, 0.5633], ["N", 0.8333, 0.1667, 0.5633], ["Ga", 0.0, 0.5, 0.5189], ["Ga", 0.1667, 0.8333, 0.5189], ["Ga", 0.0, 0.0, 0.5189], ["Ga", 0.1667, 0.3333, 0.5189], ["Ga", 0.3333, 0.6667, 0.5189], ["Ga", 0.3333, 0.1667, 0.5189], ["Ga", 0.5, 0.5, 0.5189], ["Ga", 0.6667, 0.8333, 0.5189], ["Ga", 0.5, 0.0, 0.5189], ["Ga", 0.6667, 0.3333, 0.5189], ["Ga", 0.8333, 0.6667, 0.5189], ["Ga", 0.8333, 0.1667, 0.5189], ["N", 0.1667, 0.6667, 0.5044], ["N", 0.3333, 1.0, 0.5044], ["N", 0.1667, 0.1667, 0.5044], ["N", 0.3333, 0.5, 0.5044], ["N", 0.5, 0.8333, 0.5044], ["N", 0.5, 0.3333, 0.5044], ["N", 0.6667, 0.6667, 0.5044], ["N", 0.8333, 1.0, 0.5044], ["N", 0.6667, 0.1667, 0.5044], ["N", 0.8333, 0.5, 0.5044], ["N", 0.0, 0.8333, 0.5044], ["N", 1.0, 0.3333, 0.5044], ["Ga", 0.1667, 0.6667, 0.46], ["Ga", 0.3333, 1.0, 0.46], ["Ga", 0.1667, 0.1667, 0.46], ["Ga", 0.3333, 0.5, 0.46], ["Ga", 0.5, 0.8333, 0.46], ["Ga", 0.5, 0.3333, 0.46], ["Ga", 0.6667, 0.6667, 0.46], ["Ga", 0.8333, 1.0, 0.46], ["Ga", 0.6667, 0.1667, 0.46], ["Ga", 0.8333, 0.5, 0.46], ["Ga", 0.0, 0.8333, 0.46], ["Ga", 1.0, 0.3333, 0.46], ["N", 0.0, 0.5, 0.4455], ["N", 0.1667, 0.8333, 0.4455], ["N", 0.0, 0.0, 0.4455], ["N", 0.1667, 0.3333, 0.4455], ["N", 0.3333, 0.6667, 0.4455], ["N", 0.3333, 0.1667, 0.4455], ["N", 0.5, 0.5, 0.4455], ["N", 0.6667, 0.8333, 0.4455], ["N", 0.5, 0.0, 0.4455], ["N", 0.6667, 0.3333, 0.4455], ["N", 0.8333, 0.6667, 0.4455], ["N", 0.8333, 0.1667, 0.4455], ["Ga", 0.0, 0.5, 0.401], ["Ga", 0.1667, 0.8333, 0.401], ["Ga", 0.0, 0.0, 0.401], ["Ga", 0.1667, 0.3333, 0.401], ["Ga", 0.3333, 0.6667, 0.401], ["Ga", 0.3333, 0.1667, 0.401], ["Ga", 0.5, 0.5, 0.401], ["Ga", 0.6667, 0.8333, 0.401], ["Ga", 0.5, 0.0, 0.401], ["Ga", 0.6667, 0.3333, 0.401], ["Ga", 0.8333, 0.6667, 0.401], ["Ga", 0.8333, 0.1667, 0.401], ["N", 0.1667, 0.6667, 0.3865], ["N", 0.3333, 1.0, 0.3865], ["N", 0.1667, 0.1667, 0.3865], ["N", 0.3333, 0.5, 0.3865], ["N", 0.5, 0.8333, 0.3865], ["N", 0.5, 0.3333, 0.3865], ["N", 0.6667, 0.6667, 0.3865], ["N", 0.8333, 1.0, 0.3865], ["N", 0.6667, 0.1667, 0.3865], ["N", 0.8333, 0.5, 0.3865], ["N", 0.0, 0.8333, 0.3865], ["N", 1.0, 0.3333, 0.3865], ["H", 0.3333, 1.0, 0.3634], ["H", 0.1667, 0.1667, 0.3634], ["H", 0.3333, 0.5, 0.3634], ["H", 0.5, 0.8333, 0.3634], ["H", 0.6667, 0.6667, 0.3634], ["H", 0.6667, 0.1667, 0.3634], ["H", 0.8333, 0.5, 0.3634], ["H", 0.0, 0.8333, 0.3634], ["H", 1.0, 0.3333, 0.3634], ["Ga", 0.9983, 0.5009, 0.0008], ["Ga", 0.165, 0.8369, 0.9996], ["Ga", 0.9983, 0.0023, 0.9984], ["Ga", 0.1646, 0.3332, 0.0022], ["Ga", 0.331, 0.6694, 0.0004], ["Ga", 0.33, 0.1661, 0.0008], ["Ga", 0.4952, 0.4994, 0.9995], ["Ga", 0.6652, 0.8321, 0.9993], ["Ga", 0.5016, 0.0015, 0.0002], ["Ga", 0.6612, 0.3356, 0.0032], ["Ga", 0.827, 0.6657, 0.9972], ["Ga", 0.8327, 0.169, 0.0019], ["N", 0.1656, 0.6707, 0.0148], ["N", 0.3339, 0.9992, 0.0144], ["N", 0.1618, 0.1643, 0.0154], ["N", 0.3313, 0.5029, 0.0144], ["N", 0.5002, 0.8341, 0.0144], ["N", 0.4934, 0.3339, 0.0155], ["N", 0.6624, 0.6652, 0.0141], ["N", 0.8314, 0.9997, 0.0139], ["N", 0.6654, 0.1689, 0.0153], ["N", 0.8314, 0.5033, 0.0143], ["N", 0.9951, 0.8332, 0.0127], ["N", 0.9987, 0.3352, 0.0156], ["Ga", 0.167, 0.6676, 0.0589], ["Ga", 0.3335, 0.9996, 0.0588], ["Ga", 0.1656, 0.1656, 0.0592], ["Ga", 0.3338, 0.5008, 0.0589], ["Ga", 0.5004, 0.8335, 0.0587], ["Ga", 0.4985, 0.3335, 0.0594], ["Ga", 0.6664, 0.6664, 0.0584], ["Ga", 0.8334, 0.9994, 0.0586], ["Ga", 0.6663, 0.1665, 0.0594], ["Ga", 0.8337, 0.5015, 0.0588], ["Ga", 0.999, 0.8331, 0.0579], ["Ga", 0.0001, 0.3339, 0.0595], ["N", 0.0, 0.5, 0.0735], ["N", 0.1667, 0.8333, 0.0735], ["N", 0.0, 0.0, 0.0735], ["N", 0.1667, 0.3333, 0.0735], ["N", 0.3333, 0.6667, 0.0735], ["N", 0.3333, 0.1667, 0.0735], ["N", 0.5, 0.5, 0.0735], ["N", 0.6667, 0.8333, 0.0735], ["N", 0.5, 0.0, 0.0735], ["N", 0.6667, 0.3333, 0.0735], ["N", 0.8333, 0.6667, 0.0735], ["N", 0.8333, 0.1667, 0.0735], ["Ga", 0.0, 0.5, 0.1179], ["Ga", 0.1667, 0.8333, 0.1179], ["Ga", 0.0, 0.0, 0.1179], ["Ga", 0.1667, 0.3333, 0.1179], ["Ga", 0.3333, 0.6667, 0.1179], ["Ga", 0.3333, 0.1667, 0.1179], ["Ga", 0.5, 0.5, 0.1179], ["Ga", 0.6667, 0.8333, 0.1179], ["Ga", 0.5, 0.0, 0.1179], ["Ga", 0.6667, 0.3333, 0.1179], ["Ga", 0.8333, 0.6667, 0.1179], ["Ga", 0.8333, 0.1667, 0.1179], ["N", 0.1667, 0.6667, 0.1324], ["N", 0.3333, 1.0, 0.1324], ["N", 0.1667, 0.1667, 0.1324], ["N", 0.3333, 0.5, 0.1324], ["N", 0.5, 0.8333, 0.1324], ["N", 0.5, 0.3333, 0.1324], ["N", 0.6667, 0.6667, 0.1324], ["N", 0.8333, 1.0, 0.1324], ["N", 0.6667, 0.1667, 0.1324], ["N", 0.8333, 0.5, 0.1324], ["N", 0.0, 0.8333, 0.1324], ["N", 1.0, 0.3333, 0.1324], ["Ga", 0.1667, 0.6667, 0.1768], ["Ga", 0.3333, 1.0, 0.1768], ["Ga", 0.1667, 0.1667, 0.1768], ["Ga", 0.3333, 0.5, 0.1768], ["Ga", 0.5, 0.8333, 0.1768], ["Ga", 0.5, 0.3333, 0.1768], ["Ga", 0.6667, 0.6667, 0.1768], ["Ga", 0.8333, 1.0, 0.1768], ["Ga", 0.6667, 0.1667, 0.1768], ["Ga", 0.8333, 0.5, 0.1768], ["Ga", 0.0, 0.8333, 0.1768], ["Ga", 1.0, 0.3333, 0.1768], ["N", 0.0, 0.5, 0.1914], ["N", 0.1667, 0.8333, 0.1914], ["N", 0.0, 0.0, 0.1914], ["N", 0.1667, 0.3333, 0.1914], ["N", 0.3333, 0.6667, 0.1914], ["N", 0.3333, 0.1667, 0.1914], ["N", 0.5, 0.5, 0.1914], ["N", 0.6667, 0.8333, 0.1914], ["N", 0.5, 0.0, 0.1914], ["N", 0.6667, 0.3333, 0.1914], ["N", 0.8333, 0.6667, 0.1914], ["N", 0.8333, 0.1667, 0.1914], ["Ga", 0.0, 0.5, 0.2358], ["Ga", 0.1667, 0.8333, 0.2358], ["Ga", 0.0, 0.0, 0.2358], ["Ga", 0.1667, 0.3333, 0.2358], ["Ga", 0.3333, 0.6667, 0.2358], ["Ga", 0.3333, 0.1667, 0.2358], ["Ga", 0.5, 0.5, 0.2358], ["Ga", 0.6667, 0.8333, 0.2358], ["Ga", 0.5, 0.0, 0.2358], ["Ga", 0.6667, 0.3333, 0.2358], ["Ga", 0.8333, 0.6667, 0.2358], ["Ga", 0.8333, 0.1667, 0.2358], ["N", 0.1667, 0.6667, 0.2503], ["N", 0.3333, 1.0, 0.2503], ["N", 0.1667, 0.1667, 0.2503], ["N", 0.3333, 0.5, 0.2503], ["N", 0.5, 0.8333, 0.2503], ["N", 0.5, 0.3333, 0.2503], ["N", 0.6667, 0.6667, 0.2503], ["N", 0.8333, 1.0, 0.2503], ["N", 0.6667, 0.1667, 0.2503], ["N", 0.8333, 0.5, 0.2503], ["N", 0.0, 0.8333, 0.2503], ["N", 1.0, 0.3333, 0.2503], ["H", 0.3333, 1.0, 0.2735], ["H", 0.1667, 0.1667, 0.2735], ["H", 0.3333, 0.5, 0.2735], ["H", 0.5, 0.8333, 0.2735], ["H", 0.6667, 0.6667, 0.2735], ["H", 0.6667, 0.1667, 0.2735], ["H", 0.8333, 0.5, 0.2735], ["H", 0.0, 0.8333, 0.2735], ["H", 1.0, 0.3333, 0.2735], ["O", 0.0198, 0.5218, 0.9599], ["Hf", 0.9096, 0.4415, 0.7698], ["Hf", 0.9897, 0.7826, 0.7623], ["O", 0.166, 0.3238, 0.9607], ["Zr", 0.4865, 0.8506, 0.8115], ["O", 0.0178, 0.6472, 0.7884], ["Hf", 0.813, 0.8329, 0.9244], ["O", 0.9875, 0.9412, 0.7331], ["O", 0.668, 0.9977, 0.7283], ["O", 0.7381, 0.6494, 0.9001], ["O", 0.65, 0.8567, 0.9], ["O", 0.7984, 0.2552, 0.7911], ["O", 0.897, 0.0294, 0.9026], ["Hf", 0.5173, 0.7996, 0.7092], ["Zr", 0.4016, 0.9617, 0.873], ["O", 0.141, 0.1407, 0.8467], ["O", 0.679, 0.3197, 0.6772], ["O", 0.7291, 0.3754, 0.908], ["Hf", 0.6881, 0.2063, 0.9357], ["O", 0.1438, 0.5311, 0.7353], ["O", 0.1048, 0.9663, 0.7875], ["Hf", 0.6085, 0.6005, 0.7512], ["O", 0.3049, 0.0323, 0.844], ["Hf", 0.1748, 0.0192, 0.9299], ["O", 0.9173, 0.2239, 0.853], ["O", 0.0769, 0.4446, 0.7939], ["O", 0.3762, 0.8435, 0.7293], ["O", 0.7279, 0.5801, 0.8416], ["O", 0.8813, 0.4743, 0.8491], ["Hf", 0.2828, 0.4864, 0.7653], ["O", 0.9571, 0.6221, 0.7322], ["O", 0.1418, 0.497, 0.851], ["Hf", 0.3643, 0.5946, 0.8612], ["O", 0.3323, 0.633, 0.8019], ["O", 0.5816, 0.0005, 0.8463], ["O", 0.4164, 0.4154, 0.746], ["O", 0.1562, 0.316, 0.7375], ["O", 0.9187, 0.1274, 0.739], ["O", 0.3349, 0.7705, 0.8489], ["Hf", 0.0996, 0.2924, 0.828], ["O", 0.9902, 0.0055, 0.9546], ["O", 0.1602, 0.8335, 0.678], ["Hf", 0.6574, 0.1538, 0.704], ["O", 0.6529, 0.4696, 0.7256], ["O", 0.5492, 0.7265, 0.8429], ["O", 0.33, 0.0741, 0.899], ["O", 0.3348, 0.6922, 0.9579], ["O", 0.6974, 0.7806, 0.7257], ["O", 0.586, 0.0531, 0.9024], ["Hf", 0.3737, 0.982, 0.7577], ["O", 0.4702, 0.4393, 0.6795], ["Hf", 0.1606, 0.6506, 0.8174], ["Hf", 0.7701, 0.0789, 0.7751], ["Hf", 0.4454, 0.3101, 0.7135], ["O", 0.0001, 0.8493, 0.9043], ["Zr", 0.1511, 0.675, 0.9349], ["O", 0.8415, 0.1881, 0.9597], ["O", 0.0199, 0.6033, 0.8981], ["O", 0.1565, 0.8395, 0.9562], ["O", 0.5251, 0.0003, 0.678], ["O", 0.5494, 0.0118, 0.7794], ["O", 0.4822, 0.4822, 0.957], ["O", 0.7916, 0.6595, 0.9556], ["Hf", 0.9678, 0.4079, 0.8812], ["O", 0.3077, 0.3957, 0.8531], ["O", 0.5106, 0.1604, 0.7302], ["O", 0.1736, 0.8608, 0.7352], ["Hf", 0.0262, 0.3367, 0.7086], ["Hf", 0.1545, 0.9914, 0.7022], ["O", 0.6638, 0.8299, 0.9568], ["Hf", 0.3441, 0.2317, 0.868], ["Hf", 0.7482, 0.05, 0.8775], ["Hf", 0.1797, 0.6985, 0.7092], ["O", 0.1856, 0.2022, 0.911], ["O", 0.46, 0.3772, 0.9035], ["Hf", 0.1018, 0.952, 0.8322], ["O", 0.2628, 0.1292, 0.7376], ["O", 0.0114, 0.5116, 0.6814], ["Hf", 0.8363, 0.9643, 0.7072], ["O", 0.3353, 0.6923, 0.6812], ["O", 0.7436, 0.4523, 0.784], ["O", 0.6723, 0.8593, 0.6757], ["O", 0.5475, 0.5787, 0.7936], ["O", 0.8947, 0.8412, 0.8441], ["O", 0.5166, 0.2849, 0.8449], ["O", 0.8353, 0.6593, 0.6764], ["Hf", 0.3178, 0.4119, 0.9268], ["O", 0.8405, 0.336, 0.7278], ["O", 0.998, 0.9975, 0.6773], ["Hf", 0.8169, 0.506, 0.7001], ["Hf", 0.0012, 0.1997, 0.9303], ["O", 0.3025, 0.1374, 0.9607], ["Hf", 0.7041, 0.7264, 0.8181], ["Hf", 0.9071, 0.6803, 0.8716], ["O", 0.6431, 0.3312, 0.9613], ["Hf", 0.7006, 0.4007, 0.8266], ["O", 0.8453, 0.1649, 0.6819], ["O", 0.1112, 0.3945, 0.9095], ["O", 0.8437, 0.2254, 0.9057], ["O", 0.3928, 0.6006, 0.9052], ["O", 0.3332, 0.8206, 0.9079], ["O", 0.4478, 0.6513, 0.7417], ["Hf", 0.0991, 0.1435, 0.763], ["O", 0.297, 0.8465, 0.7937], ["O", 0.1423, 0.337, 0.6768], ["O", 0.0836, 0.7623, 0.8445], ["O", 0.802, 0.731, 0.7764], ["Hf", 0.6459, 0.4794, 0.929], ["O", 0.5394, 0.0107, 0.9582], ["O", 0.9629, 0.128, 0.7967], ["Hf", 0.5054, 0.8406, 0.9316], ["O", 0.689, 0.8961, 0.7985], ["O", 0.3166, 0.1491, 0.6796], ["O", 0.2263, 0.3073, 0.7918]]}, "structure_after_r2scan": {"lattice_angstrom": [[9.567, 5.524, 0.0], [-9.567, 5.524, 0.0], [0.0, 0.0, 44.059]], "sites_fractional": [["Ga", 0.004, 0.5, 0.6374], ["Ga", 0.167, 0.8319, 0.6354], ["Ga", 0.0024, 0.0009, 0.6345], ["Ga", 0.1683, 0.3337, 0.6366], ["Ga", 0.3351, 0.6666, 0.6384], ["Ga", 0.3357, 0.1662, 0.6369], ["Ga", 0.4983, 0.4922, 0.6401], ["Ga", 0.6673, 0.8331, 0.6346], ["Ga", 0.5022, 0.9966, 0.6367], ["Ga", 0.6677, 0.3293, 0.6346], ["Ga", 0.8337, 0.6677, 0.6354], ["Ga", 0.8377, 0.1656, 0.6378], ["N", 0.1689, 0.6656, 0.6227], ["N", 0.3357, 0.999, 0.6225], ["N", 0.1703, 0.168, 0.622], ["N", 0.3365, 0.5013, 0.6236], ["N", 0.4984, 0.83, 0.6217], ["N", 0.5015, 0.3301, 0.6221], ["N", 0.6629, 0.6619, 0.6228], ["N", 0.8361, 0.0011, 0.6216], ["N", 0.6703, 0.1633, 0.6221], ["N", 0.8363, 0.4988, 0.6223], ["N", 0.0017, 0.8336, 0.6213], ["N", 0.9997, 0.3331, 0.6222], ["Ga", 0.1672, 0.6661, 0.5781], ["Ga", 0.3341, 0.0004, 0.5781], ["Ga", 0.1676, 0.1675, 0.5778], ["Ga", 0.3345, 0.5008, 0.5789], ["Ga", 0.499, 0.8326, 0.5778], ["Ga", 0.4998, 0.3333, 0.578], ["Ga", 0.6652, 0.665, 0.5783], ["Ga", 0.8337, 0.0009, 0.5775], ["Ga", 0.6675, 0.1659, 0.5779], ["Ga", 0.8343, 0.4998, 0.578], ["Ga", 0.0002, 0.8333, 0.5773], ["Ga", 0.9995, 0.3332, 0.5781], ["N", 0.0, 0.5, 0.5633], ["N", 0.1667, 0.8333, 0.5633], ["N", 0.0, 0.0, 0.5633], ["N", 0.1667, 0.3333, 0.5633], ["N", 0.3333, 0.6667, 0.5633], ["N", 0.3333, 0.1667, 0.5633], ["N", 0.5, 0.5, 0.5633], ["N", 0.6667, 0.8333, 0.5633], ["N", 0.5, 0.0, 0.5633], ["N", 0.6667, 0.3333, 0.5633], ["N", 0.8333, 0.6667, 0.5633], ["N", 0.8333, 0.1667, 0.5633], ["Ga", 0.0, 0.5, 0.5189], ["Ga", 0.1667, 0.8333, 0.5189], ["Ga", 0.0, 0.0, 0.5189], ["Ga", 0.1667, 0.3333, 0.5189], ["Ga", 0.3333, 0.6667, 0.5189], ["Ga", 0.3333, 0.1667, 0.5189], ["Ga", 0.5, 0.5, 0.5189], ["Ga", 0.6667, 0.8333, 0.5189], ["Ga", 0.5, 0.0, 0.5189], ["Ga", 0.6667, 0.3333, 0.5189], ["Ga", 0.8333, 0.6667, 0.5189], ["Ga", 0.8333, 0.1667, 0.5189], ["N", 0.1667, 0.6667, 0.5044], ["N", 0.3333, 1.0, 0.5044], ["N", 0.1667, 0.1667, 0.5044], ["N", 0.3333, 0.5, 0.5044], ["N", 0.5, 0.8333, 0.5044], ["N", 0.5, 0.3333, 0.5044], ["N", 0.6667, 0.6667, 0.5044], ["N", 0.8333, 1.0, 0.5044], ["N", 0.6667, 0.1667, 0.5044], ["N", 0.8333, 0.5, 0.5044], ["N", 0.0, 0.8333, 0.5044], ["N", 1.0, 0.3333, 0.5044], ["Ga", 0.1667, 0.6667, 0.46], ["Ga", 0.3333, 1.0, 0.46], ["Ga", 0.1667, 0.1667, 0.46], ["Ga", 0.3333, 0.5, 0.46], ["Ga", 0.5, 0.8333, 0.46], ["Ga", 0.5, 0.3333, 0.46], ["Ga", 0.6667, 0.6667, 0.46], ["Ga", 0.8333, 1.0, 0.46], ["Ga", 0.6667, 0.1667, 0.46], ["Ga", 0.8333, 0.5, 0.46], ["Ga", 0.0, 0.8333, 0.46], ["Ga", 1.0, 0.3333, 0.46], ["N", 0.0, 0.5, 0.4455], ["N", 0.1667, 0.8333, 0.4455], ["N", 0.0, 0.0, 0.4455], ["N", 0.1667, 0.3333, 0.4455], ["N", 0.3333, 0.6667, 0.4455], ["N", 0.3333, 0.1667, 0.4455], ["N", 0.5, 0.5, 0.4455], ["N", 0.6667, 0.8333, 0.4455], ["N", 0.5, 0.0, 0.4455], ["N", 0.6667, 0.3333, 0.4455], ["N", 0.8333, 0.6667, 0.4455], ["N", 0.8333, 0.1667, 0.4455], ["Ga", 0.0, 0.5, 0.401], ["Ga", 0.1667, 0.8333, 0.401], ["Ga", 0.0, 0.0, 0.401], ["Ga", 0.1667, 0.3333, 0.401], ["Ga", 0.3333, 0.6667, 0.401], ["Ga", 0.3333, 0.1667, 0.401], ["Ga", 0.5, 0.5, 0.401], ["Ga", 0.6667, 0.8333, 0.401], ["Ga", 0.5, 0.0, 0.401], ["Ga", 0.6667, 0.3333, 0.401], ["Ga", 0.8333, 0.6667, 0.401], ["Ga", 0.8333, 0.1667, 0.401], ["N", 0.1667, 0.6667, 0.3865], ["N", 0.3333, 1.0, 0.3865], ["N", 0.1667, 0.1667, 0.3865], ["N", 0.3333, 0.5, 0.3865], ["N", 0.5, 0.8333, 0.3865], ["N", 0.5, 0.3333, 0.3865], ["N", 0.6667, 0.6667, 0.3865], ["N", 0.8333, 1.0, 0.3865], ["N", 0.6667, 0.1667, 0.3865], ["N", 0.8333, 0.5, 0.3865], ["N", 0.0, 0.8333, 0.3865], ["N", 1.0, 0.3333, 0.3865], ["H", 0.3333, 1.0, 0.3634], ["H", 0.1667, 0.1667, 0.3634], ["H", 0.3333, 0.5, 0.3634], ["H", 0.5, 0.8333, 0.3634], ["H", 0.6667, 0.6667, 0.3634], ["H", 0.6667, 0.1667, 0.3634], ["H", 0.8333, 0.5, 0.3634], ["H", 0.0, 0.8333, 0.3634], ["H", 1.0, 0.3333, 0.3634], ["Ga", 0.9998, 0.5019, 0.0008], ["Ga", 0.1662, 0.8372, 0.9996], ["Ga", 0.9992, 0.0027, 0.9984], ["Ga", 0.1658, 0.3336, 0.002], ["Ga", 0.3322, 0.6701, 0.0003], ["Ga", 0.3309, 0.1664, 0.0009], ["Ga", 0.4964, 0.5, 0.9994], ["Ga", 0.6661, 0.8325, 0.9993], ["Ga", 0.5026, 0.0017, 0.0], ["Ga", 0.6623, 0.3357, 0.0031], ["Ga", 0.8279, 0.6659, 0.9974], ["Ga", 0.8337, 0.1698, 0.0018], ["N", 0.167, 0.6715, 0.0149], ["N", 0.335, 0.9995, 0.0144], ["N", 0.1628, 0.1649, 0.0154], ["N", 0.3324, 0.5034, 0.0144], ["N", 0.5013, 0.8346, 0.0144], ["N", 0.4947, 0.3346, 0.0155], ["N", 0.6633, 0.6657, 0.0142], ["N", 0.8325, 0.0005, 0.0139], ["N", 0.6664, 0.1692, 0.0153], ["N", 0.8325, 0.5035, 0.0143], ["N", 0.9964, 0.8338, 0.0128], ["N", 0.0001, 0.336, 0.0155], ["Ga", 0.1671, 0.6678, 0.0589], ["Ga", 0.3336, 0.9996, 0.0587], ["Ga", 0.1657, 0.1657, 0.0591], ["Ga", 0.3338, 0.5009, 0.0588], ["Ga", 0.5005, 0.8335, 0.0587], ["Ga", 0.4986, 0.3336, 0.0593], ["Ga", 0.6664, 0.6664, 0.0584], ["Ga", 0.8335, 0.9996, 0.0585], ["Ga", 0.6664, 0.1666, 0.0594], ["Ga", 0.8338, 0.5016, 0.0587], ["Ga", 0.9991, 0.8332, 0.0579], ["Ga", 0.0002, 0.334, 0.0594], ["N", 0.0, 0.5, 0.0735], ["N", 0.1667, 0.8333, 0.0735], ["N", 0.0, 0.0, 0.0735], ["N", 0.1667, 0.3333, 0.0735], ["N", 0.3333, 0.6667, 0.0735], ["N", 0.3333, 0.1667, 0.0735], ["N", 0.5, 0.5, 0.0735], ["N", 0.6667, 0.8333, 0.0735], ["N", 0.5, 0.0, 0.0735], ["N", 0.6667, 0.3333, 0.0735], ["N", 0.8333, 0.6667, 0.0735], ["N", 0.8333, 0.1667, 0.0735], ["Ga", 0.0, 0.5, 0.1179], ["Ga", 0.1667, 0.8333, 0.1179], ["Ga", 0.0, 0.0, 0.1179], ["Ga", 0.1667, 0.3333, 0.1179], ["Ga", 0.3333, 0.6667, 0.1179], ["Ga", 0.3333, 0.1667, 0.1179], ["Ga", 0.5, 0.5, 0.1179], ["Ga", 0.6667, 0.8333, 0.1179], ["Ga", 0.5, 0.0, 0.1179], ["Ga", 0.6667, 0.3333, 0.1179], ["Ga", 0.8333, 0.6667, 0.1179], ["Ga", 0.8333, 0.1667, 0.1179], ["N", 0.1667, 0.6667, 0.1324], ["N", 0.3333, 1.0, 0.1324], ["N", 0.1667, 0.1667, 0.1324], ["N", 0.3333, 0.5, 0.1324], ["N", 0.5, 0.8333, 0.1324], ["N", 0.5, 0.3333, 0.1324], ["N", 0.6667, 0.6667, 0.1324], ["N", 0.8333, 1.0, 0.1324], ["N", 0.6667, 0.1667, 0.1324], ["N", 0.8333, 0.5, 0.1324], ["N", 0.0, 0.8333, 0.1324], ["N", 1.0, 0.3333, 0.1324], ["Ga", 0.1667, 0.6667, 0.1768], ["Ga", 0.3333, 1.0, 0.1768], ["Ga", 0.1667, 0.1667, 0.1768], ["Ga", 0.3333, 0.5, 0.1768], ["Ga", 0.5, 0.8333, 0.1768], ["Ga", 0.5, 0.3333, 0.1768], ["Ga", 0.6667, 0.6667, 0.1768], ["Ga", 0.8333, 1.0, 0.1768], ["Ga", 0.6667, 0.1667, 0.1768], ["Ga", 0.8333, 0.5, 0.1768], ["Ga", 0.0, 0.8333, 0.1768], ["Ga", 1.0, 0.3333, 0.1768], ["N", 0.0, 0.5, 0.1914], ["N", 0.1667, 0.8333, 0.1914], ["N", 0.0, 0.0, 0.1914], ["N", 0.1667, 0.3333, 0.1914], ["N", 0.3333, 0.6667, 0.1914], ["N", 0.3333, 0.1667, 0.1914], ["N", 0.5, 0.5, 0.1914], ["N", 0.6667, 0.8333, 0.1914], ["N", 0.5, 0.0, 0.1914], ["N", 0.6667, 0.3333, 0.1914], ["N", 0.8333, 0.6667, 0.1914], ["N", 0.8333, 0.1667, 0.1914], ["Ga", 0.0, 0.5, 0.2358], ["Ga", 0.1667, 0.8333, 0.2358], ["Ga", 0.0, 0.0, 0.2358], ["Ga", 0.1667, 0.3333, 0.2358], ["Ga", 0.3333, 0.6667, 0.2358], ["Ga", 0.3333, 0.1667, 0.2358], ["Ga", 0.5, 0.5, 0.2358], ["Ga", 0.6667, 0.8333, 0.2358], ["Ga", 0.5, 0.0, 0.2358], ["Ga", 0.6667, 0.3333, 0.2358], ["Ga", 0.8333, 0.6667, 0.2358], ["Ga", 0.8333, 0.1667, 0.2358], ["N", 0.1667, 0.6667, 0.2503], ["N", 0.3333, 1.0, 0.2503], ["N", 0.1667, 0.1667, 0.2503], ["N", 0.3333, 0.5, 0.2503], ["N", 0.5, 0.8333, 0.2503], ["N", 0.5, 0.3333, 0.2503], ["N", 0.6667, 0.6667, 0.2503], ["N", 0.8333, 1.0, 0.2503], ["N", 0.6667, 0.1667, 0.2503], ["N", 0.8333, 0.5, 0.2503], ["N", 0.0, 0.8333, 0.2503], ["N", 1.0, 0.3333, 0.2503], ["H", 0.3333, 1.0, 0.2735], ["H", 0.1667, 0.1667, 0.2735], ["H", 0.3333, 0.5, 0.2735], ["H", 0.5, 0.8333, 0.2735], ["H", 0.6667, 0.6667, 0.2735], ["H", 0.6667, 0.1667, 0.2735], ["H", 0.8333, 0.5, 0.2735], ["H", 0.0, 0.8333, 0.2735], ["H", 1.0, 0.3333, 0.2735], ["O", 0.022, 0.5252, 0.9601], ["Hf", 0.9148, 0.4427, 0.7691], ["Hf", 0.9935, 0.7837, 0.7618], ["O", 0.1663, 0.324, 0.9606], ["Zr", 0.4904, 0.8515, 0.8117], ["O", 0.0227, 0.6487, 0.7876], ["Hf", 0.814, 0.8321, 0.9245], ["O", 0.9911, 0.9397, 0.7325], ["O", 0.6727, 0.998, 0.7279], ["O", 0.7402, 0.6487, 0.9005], ["O", 0.6525, 0.8557, 0.8999], ["O", 0.8078, 0.2534, 0.7885], ["O", 0.8988, 0.0295, 0.9026], ["Hf", 0.521, 0.7987, 0.7092], ["Zr", 0.4032, 0.9624, 0.873], ["O", 0.1422, 0.1406, 0.8464], ["O", 0.6795, 0.3189, 0.6771], ["O", 0.7235, 0.3711, 0.9077], ["Hf", 0.6885, 0.2053, 0.9354], ["O", 0.1443, 0.5318, 0.7354], ["O", 0.1091, 0.9663, 0.7871], ["Hf", 0.6126, 0.5992, 0.751], ["O", 0.3024, 0.0295, 0.8448], ["Hf", 0.1774, 0.0201, 0.9299], ["O", 0.9207, 0.2219, 0.853], ["O", 0.0808, 0.4452, 0.7941], ["O", 0.3803, 0.8409, 0.7297], ["O", 0.7287, 0.5827, 0.8422], ["O", 0.8753, 0.4677, 0.8495], ["Hf", 0.2881, 0.487, 0.7653], ["O", 0.9604, 0.6245, 0.7315], ["O", 0.143, 0.4987, 0.8508], ["Hf", 0.366, 0.5959, 0.861], ["O", 0.3362, 0.6348, 0.8016], ["O", 0.5832, 0.0009, 0.8466], ["O", 0.4215, 0.4132, 0.7463], ["O", 0.1605, 0.3197, 0.7378], ["O", 0.9251, 0.1277, 0.7378], ["O", 0.3367, 0.7709, 0.8489], ["Hf", 0.1013, 0.2925, 0.8274], ["O", 0.9909, 0.0052, 0.9548], ["O", 0.1631, 0.8329, 0.6778], ["Hf", 0.6613, 0.154, 0.7037], ["O", 0.6579, 0.4684, 0.7256], ["O", 0.5507, 0.726, 0.8424], ["O", 0.3335, 0.0762, 0.8995], ["O", 0.336, 0.6932, 0.9581], ["O", 0.7017, 0.7819, 0.7262], ["O", 0.5875, 0.0496, 0.9026], ["Hf", 0.3797, 0.9817, 0.7577], ["O", 0.4756, 0.4424, 0.6799], ["Hf", 0.1641, 0.6526, 0.8169], ["Hf", 0.7742, 0.0757, 0.7739], ["Hf", 0.45, 0.3099, 0.7134], ["O", 0.0023, 0.8486, 0.9044], ["Zr", 0.1524, 0.6761, 0.9345], ["O", 0.843, 0.1895, 0.9597], ["O", 0.0198, 0.6013, 0.8981], ["O", 0.1589, 0.8402, 0.9564], ["O", 0.5286, 0.0008, 0.6779], ["O", 0.5552, 0.0112, 0.7791], ["O", 0.4819, 0.4825, 0.9571], ["O", 0.7923, 0.6591, 0.956], ["Hf", 0.9707, 0.4078, 0.8805], ["O", 0.3069, 0.3961, 0.8535], ["O", 0.5143, 0.1594, 0.7301], ["O", 0.1799, 0.8633, 0.7351], ["Hf", 0.0297, 0.3368, 0.7085], ["Hf", 0.159, 0.9917, 0.7019], ["O", 0.6643, 0.8295, 0.957], ["Hf", 0.3425, 0.2309, 0.868], ["Hf", 0.7507, 0.0499, 0.8775], ["Hf", 0.1838, 0.6997, 0.7093], ["O", 0.1856, 0.2017, 0.9113], ["O", 0.4592, 0.3772, 0.9036], ["Hf", 0.1019, 0.9521, 0.8319], ["O", 0.2652, 0.1318, 0.7368], ["O", 0.0143, 0.5115, 0.6809], ["Hf", 0.8404, 0.9625, 0.7067], ["O", 0.3383, 0.6924, 0.6811], ["O", 0.7491, 0.4517, 0.7845], ["O", 0.6748, 0.8568, 0.6756], ["O", 0.5516, 0.5781, 0.7933], ["O", 0.8963, 0.8422, 0.8441], ["O", 0.514, 0.2837, 0.8448], ["O", 0.8371, 0.6589, 0.6763], ["Hf", 0.3181, 0.4129, 0.9266], ["O", 0.8443, 0.3376, 0.7267], ["O", 0.0025, 0.9974, 0.6769], ["Hf", 0.8209, 0.5058, 0.6996], ["Hf", 0.0024, 0.2007, 0.9299], ["O", 0.3031, 0.1381, 0.9609], ["Hf", 0.7075, 0.7285, 0.8177], ["Hf", 0.909, 0.6806, 0.8717], ["O", 0.6448, 0.3308, 0.9614], ["Hf", 0.6985, 0.4049, 0.8269], ["O", 0.8472, 0.1646, 0.6814], ["O", 0.114, 0.3953, 0.9091], ["O", 0.8452, 0.2266, 0.9053], ["O", 0.3949, 0.6036, 0.9051], ["O", 0.3338, 0.8211, 0.9079], ["O", 0.4502, 0.6474, 0.7409], ["Hf", 0.1046, 0.1453, 0.7625], ["O", 0.3026, 0.8491, 0.7939], ["O", 0.1446, 0.3342, 0.6769], ["O", 0.0823, 0.7598, 0.844], ["O", 0.8062, 0.7306, 0.7763], ["Hf", 0.6453, 0.4777, 0.9289], ["O", 0.5409, 0.0102, 0.9584], ["O", 0.967, 0.1258, 0.7961], ["Hf", 0.5067, 0.8392, 0.9311], ["O", 0.6935, 0.8965, 0.7988], ["O", 0.3215, 0.1487, 0.6791], ["O", 0.2306, 0.3075, 0.7917]]}, "definitions": "The barrier for holes is the channel's valence edge less the insulator's, and that for electrons is the insulator's conduction edge less the channel's. By our own rule, the glass's valence edge passes over one filled level for every 20 anions, which in oxides usually puts it 0.2 to 0.7 eV under the highest, and with nitrogen can put it further. Its conduction edge passes over up to as many empty levels that are spread over fewer than ten atoms.", "run_times": ["r²SCAN and HSE06 on the channel's crystal (4 atoms): 11 s on 16 vCPUs (Intel Xeon).", "melt, quench and vibrations of the glass with PET-MAD, 6 runs (99 atoms): 1,699 to 2,197 s each on 4 vCPUs (AMD EPYC).", "r²SCAN relaxation of the glass in the DFT code, 6 runs (99 atoms): 256 to 1,039 s each on 16 vCPUs (AMD EPYC, Intel Xeon).", "levels of the glass in the DFT code, once with HSE06 and twice with dielectric-dependent PBE0, 6 runs (99 atoms): 452 to 1,726 s each on 16 vCPUs (AMD EPYC, Intel Xeon).", "melt and quench of the insulator on the channel with PET-MAD, 10 runs (282 atoms): 1,193 to 2,092 s each on 16 vCPUs (AMD EPYC).", "r²SCAN relaxation of the stack in the DFT code, 10 runs (372 atoms): 417 to 1,278 s each on 16 vCPUs (AMD EPYC, Intel Xeon)."]}